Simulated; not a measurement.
{"molecule": "InBr3(thf)", "what": "The cross section and rate for the ionisation of tribromo(tetrahydrofuran)indium by electrons, with its polarisability, in the gas", "formula": "C4H8Br3InO", "ligands": {"thf": "tetrahydrofuran"}, "about": "Each species is calculated as one molecule in vacuum, in its lowest form found. Molecules are chosen to fill series, and some have never been made.", "series": ["The ions of MBr3(thf), in the gas", "The ions of In(thf)X3, in the gas", "The ions of InBr3L (L neutral), in the gas"], "method": {"structure": "The lowest form found of the neutral, a singlet, from starts that the learned potential OrbMol-v2 proposed. It was relaxed in ωB97X-D3(BJ), in PySCF.", "cross_section": "The binary-encounter-Bethe (BEB) model of Kim and Rudd (Phys. Rev. A 50, 3954), a formula with no fitted constant, on the binding and kinetic energies of Hartree–Fock orbitals from PySCF 2.15.1. Those are in def2-TZVP. The level with the largest share (84%) of the orbital that ωB97X-D3(BJ)'s ion lacks is moved to ωB97M-V's vertical ionisation energy, as is any that lies above that, and the others keep Hartree–Fock's energies, which are often too deep. The rates depend strongly on those levels, so they're rougher than the peak. It's the total over all the ions that a collision gives, but leaves out excitation followed by autoionisation. Orbitals of like energies are listed together. Atoms beyond Ne have that basis uncontracted, and SBKJC core potentials, after Huo and Kim (Chem. Phys. Lett. 319, 576). Ionisation from those cores is left out.", "on_G₀W₀'s_levels": "The same sum, on ωB97X-D3(BJ)'s orbitals in that basis, with their binding energies from PySCF's G₀W₀ (density-fitted, by analytic continuation), and with no level moved. Each estimates a band of the photoelectron spectrum, without spin–orbit coupling, though beyond about 20 eV a real band often breaks up into satellites. Levels that DFT puts deeper than 40 eV only keep DFT's energies, and are marked so. A level's make-up is Löwdin's, in the free atoms' orbitals.", "dipole_and_polarisability": "ωB97M-V without its VV10 term, in PySCF, with all electrons in x2c-TZVPPall and diffuse functions. The polarisability is the electronic part alone, from the dipole in small static fields."}, "checks_against_measurements": ["On 13 measured peak cross sections of main-group molecules (etchants, CO2 and halides of Si, Ga, Ge and Sn), BEB on Hartree–Fock's levels is off by a mean of 1.54 Å² (20.6%), and it misses the limits that were set beforehand (20% in values, 50% in their differences, and 85% of those with the right sign). Its mean signed error is -9.8%, and its largest is 3.71 Å². Its differences between related molecules are 38% off, and 10 of the 11 that are clearly not zero have the right sign. On those 13, BEB on G₀W₀'s levels is off by 22.7%, and misses the limits too. On 7 more (alcohols, oxides of nitrogen and C2H2), which are too few to judge, the two are off by 12.5% and 20.6%, or 16.1% and 19.5% with a rough value for SiMe4.", "The rates, and the cross sections away from the peak, aren't checked.", "On 240 measured photoelectron bands up to 20 eV, of 50 small closed-shell molecules with no metal (matched in order), G₀W₀ is off by a mean of 0.24 eV (1.6%) and at most 1.0 eV, which passes the limit of 3% that was set beforehand. On 58 measured first bands of closed shells, many with heavy atoms, G₀W₀ is off by a mean of 0.15 eV (1.3%) and at most 0.5 eV, which passes the limit of 3% that was set beforehand. Radicals' aren't checked.", "On 16 measured polarisabilities (of hydrides, halides, three metallocenes and OsO4), ωB97M-V is off by a mean of 0.31 Å³ (3.6%), which passes the limit of 6% that was set beforehand, as do its trends. It had no case like this one, so this counts as unchecked."], "vertical_ionisation_energy_eV": {"ωB97M-V": 10.11, "PBE0-D3(BJ)": 9.62, "r²SCAN-D4": 9.33, "B2GP-PLYP-D3(BJ)": 10.09}, "Hartree–Fock_orbitals_[binding_eV,kinetic_eV,electrons]": [[10.9, 19.1, 4, "moved to the ionisation energy"], [10.9, 20.2, 2, "moved to the ionisation energy"], [11.1, 18.8, 4], [11.4, 18.8, 2], [12.3, 19.5, 4], [13.2, 47.3, 2], [14.0, 30.1, 2], [14.0, 33.8, 2], [14.4, 31.5, 2], [14.7, 34.7, 2], [15.7, 38.9, 2], [16.7, 38.6, 2], [17.3, 27.1, 2], [17.7, 42.9, 2], [20.1, 34.8, 4], [23.2, 37.6, 2], [23.4, 41.7, 2], [26.9, 30.9, 4], [27.4, 26.8, 2], [28.3, 42.0, 2], [29.3, 121.5, 4], [29.6, 90.4, 2], [29.8, 104.2, 4], [30.3, 57.4, 2], [39.2, 66.6, 2], [98.8, 89.6, 6], [146.0, 59.6, 2], [307.3, 436.0, 8], [561.5, 794.4, 2]], "BEB_cross_section_Å²": {"12 eV": 1.27, "15 eV": 4.69, "20 eV": 10.6, "30 eV": 18.4, "50 eV": 24.8, "70 eV": 26.0, "100 eV": 25.0, "200 eV": 19.7, "500 eV": 11.6, "1000 eV": 7.05}, "its_peak": {"eV": 71, "Å²": 26.0}, "BEB_rate_coefficient_for_Maxwellian_electrons_m³_per_s": {"kT = 2 eV": {"value": 7.3e-16, "with_the_methods'_highest_and_lowest_ionisation_energies": [7.3e-16, 1e-15]}, "kT = 3 eV": {"value": 6e-15, "with_the_methods'_highest_and_lowest_ionisation_energies": [6e-15, 7.4e-15]}, "kT = 5 eV": {"value": 3.8e-14, "with_the_methods'_highest_and_lowest_ionisation_energies": [3.8e-14, 4.3e-14]}, "kT = 10 eV": {"value": 1.9e-13, "with_the_methods'_highest_and_lowest_ionisation_energies": [1.9e-13, 2e-13]}}, "on_G₀W₀'s_levels": {"G₀W₀_levels_[binding_eV,kinetic_eV,electrons,make-up]": [[10.4, 19.0, 4, "99% Br 4p"], [10.4, 20.2, 6, "98% Br 4p"], [10.7, 20.8, 2, "87% Br 4p"], [11.5, 40.4, 2, "39% Br 4p, 35% O 2p"], [11.6, 20.0, 2, "85% Br 4p"], [11.8, 31.7, 2, "51% Br 4p"], [13.1, 42.4, 2, "45% C 2p, 21% O 2p"], [13.4, 31.8, 4, "52% C 2p, 29% H 1s"], [13.7, 35.5, 2, "71% C 2p, 22% H 1s"], [14.6, 33.1, 2, "33% C 2p"], [15.4, 36.4, 2, "43% C 2p, 23% H 1s"], [16.1, 27.6, 2, "65% C 2p, 30% H 1s"], [16.2, 43.4, 2, "39% C 2p, 34% O 2p"], [18.2, 33.4, 4, "48% C 2p, 24% O 2p"], [20.9, 39.3, 2, "31% C 2p, 29% C 2s"], [20.9, 42.5, 2, "33% C 2s, 27% H 1s"], [23.1, 51.6, 4, "60% Br 4s, 31% In 4d"], [23.6, 54.1, 2, "55% Br 4s, 34% In 4d"], [24.9, 67.7, 2, "36% C 2s, 32% In 4d"], [25.2, 73.0, 2, "55% In 4d, 31% Br 4s"], [25.3, 94.3, 2, "67% In 4d"], [25.3, 121.0, 2, "99% In 4d"], [25.4, 81.4, 4, "66% In 4d, 29% Br 4s"], [26.2, 48.1, 2, "48% C 2s"], [33.3, 66.3, 2, "59% O 2s"], [86.3, 89.8, 6, "100% In 4p", "DFT's"], [129.4, 60.4, 2, "99% In 4s", "DFT's"], [281.3, 435.5, 8, "99% C 1s", "DFT's"], [525.1, 793.8, 2, "100% O 1s", "DFT's"]], "BEB_cross_section_Å²": {"12 eV": 1.57, "15 eV": 5.54, "20 eV": 12.0, "30 eV": 20.7, "50 eV": 27.5, "70 eV": 28.7, "100 eV": 27.6, "200 eV": 21.7, "500 eV": 12.7, "1000 eV": 7.71}, "its_peak": {"eV": 70, "Å²": 28.7}, "BEB_rate_coefficient_for_Maxwellian_electrons_m³_per_s": {"kT = 2 eV": 8.5e-16, "kT = 3 eV": 6.9e-15, "kT = 5 eV": 4.3e-14, "kT = 10 eV": 2.1e-13}, "agreement": "Its first level, at 10.27 eV, is within 1% of ωB97M-V's vertical ionisation energy without its spin–orbit shift. Its peak is 10% above that on Hartree–Fock's levels, and its rate at kT = 3 eV is 16% above theirs."}, "in_ωB97M-V": {"dipole_moment_D": 6.15, "mean_polarisability_Å³": 22.4}, "atoms_in_ωB97X-D3(BJ)_Å": "In 0.000 0.000 0.000; Br -0.136 -2.400 -0.433; Br -1.357 1.456 -1.445; Br 2.007 0.982 0.988; C -3.639 0.743 1.939; C -2.828 1.500 2.995; C -1.417 1.425 2.431; O -1.366 0.141 1.741; C -2.710 -0.405 1.576; H -3.813 1.379 1.057; H -4.611 0.386 2.309; H -2.883 0.989 3.969; H -3.158 2.539 3.133; H -1.227 2.220 1.692; H -0.615 1.426 3.182; H -2.815 -0.757 0.541; H -2.800 -1.262 2.261", "run_times": ["ωB97X-D3(BJ) relaxations of a neutral species, with its vibrations, and its single points in four functionals and with spin–orbit coupling, and its ions at that structure, its Hartree–Fock orbitals and its dipole in small fields, in PySCF (17 atoms): 1,674 s on 16 vCPUs (AMD EPYC).", "ωB97X-D3(BJ) single points of a neutral and its cation, with the neutral's Hartree–Fock orbitals and G0W0 levels, in PySCF (17 atoms): 1,045 s on 16 vCPUs (AMD EPYC)."]}